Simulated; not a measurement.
{"formula": "Zn3P2", "space_group": "P4_2/nmc", "property": "phonon spectrum", "method": {"name": "harmonic phonons by finite displacements in r²SCAN", "program": "Our DFT code for the forces and phonopy 4.13 for the interpolation, with our own scripts for the force constants and sums", "known_error": "In our tests of r²SCAN on insulators without moments, the highest optical frequency at Γ, without any longitudinal shift, was typically 1.3% from the measured one (91 crystals) and the entropy at 298 K 1.2% (62), with nine in ten within about 6 and 4%, but one soft polar mode was 30% too low."}, "notes": ["The force constants are from frozen waves at 6 distinct wavevectors, on a superlattice that is at least 16 Å across.", "The LO–TO splitting is from Born charges and ε∞ found by perturbation theory in our DFT code with r²SCAN.", "The optical frequencies at Γ are without the shift of the longitudinal modes.", "The sums over the modes are given whether or not the crystal survives to each temperature, and leave out anharmonicity and thermal expansion.", "An instability between the calculated wavevectors could be missed, as could a weak one to a uniform strain.", "The Debye temperature is that of a Debye spectrum with the same mean frequency, and can lie far from the usual one, which rests on the sound waves.", "The dispersion's lines are in the reciprocal axes of the conventional cell, and run from Γ up to the wave that doubles the primitive cell. A point with * is interpolated, which is least sure for the lowest branches, and can make a real mode imaginary. At ζ = 0 the longitudinal modes have their shift for that direction. Only the lowest and the highest modes are listed, and … stands for the rest."], "caution": "The crystal's structure or ground state is in some doubt; see the notes after the results.", "structure": {"origin_choice": 2, "cell": {"a": 8.03, "c": 11.336}, "sites": [["Zn", "8g", 0.25, 0.0332, 0.1352], ["Zn", "8g", 0.25, 0.5028, 0.3973], ["Zn", "8g", 0.25, 0.5335, 0.8568], ["P", "4c", 0.75, 0.25, 0.003], ["P", "4d", 0.25, 0.25, 0.4958], ["P", "8f", 0.0038, 0.9962, 0.25]], "relaxed_in": "r²SCAN", "starting_structure": "a measured one from the Crystallography Open Database"}, "values": {"has_imaginary_modes": false, "highest_frequency_cm-1": 371, "optical_frequencies_at_gamma_cm-1": [26, 26, 35, 35, 36, 36, 47, 47, 49, 51, 56, 56, 57, 57, 62, 64, 65, 68, 72, 72, 73, 73, 77, 79, 79, 79, 80, 81, 81, 81, 82, 82, 83, 84, 84, 84, 85, 88, 89, 90, 90, 90, 98, 99, 99, 100, 100, 106, 109, 109, 111, 111, 117, 119, 132, 149, 164, 164, 169, 171, 179, 181, 181, 199, 202, 204, 204, 206, 221, 239, 239, 251, 251, 261, 263, 263, 263, 268, 287, 288, 290, 292, 293, 293, 294, 294, 295, 298, 300, 300, 305, 305, 310, 311, 311, 318, 321, 321, 321, 328, 328, 332, 335, 338, 338, 345, 346, 347, 349, 349, 350, 350, 353, 356, 356, 357, 357], "highest_longitudinal_frequency_at_gamma_cm-1": 364, "frequencies_at_zone_boundary_cm-1": {"Z": [26, 26, 33, 33, 36, 36, 47, 47, 52, 52, 55, 55, 56, 56, 57, 57, 58, 58, 67, 67, 69, 69, 73, 73, 74, 74, 77, 77, 77, 77, 77, 77, 78, 78, 87, 87, 88, 88, 89, 89, 89, 89, 90, 90, 96, 96, 100, 100, 101, 101, 106, 106, 106, 106, 111, 111, 113, 113, 161, 161, 171, 171, 174, 174, 189, 189, 192, 192, 196, 196, 210, 210, 240, 240, 250, 250, 267, 267, 272, 272, 290, 290, 293, 293, 294, 294, 296, 296, 298, 298, 298, 298, 308, 308, 310, 310, 316, 316, 316, 316, 323, 323, 328, 328, 333, 333, 338, 338, 349, 349, 349, 349, 350, 350, 351, 351, 356, 356, 357, 357], "M": [34, 34, 54, 54, 55, 55, 56, 56, 59, 59, 61, 61, 67, 67, 71, 71, 72, 72, 72, 72, 73, 73, 73, 73, 78, 78, 80, 80, 80, 80, 87, 87, 87, 87, 90, 90, 93, 93, 95, 95, 100, 100, 102, 102, 104, 104, 105, 105, 116, 116, 119, 119, 120, 120, 123, 123, 143, 143, 144, 144, 157, 157, 160, 160, 173, 173, 174, 174, 185, 185, 188, 188, 246, 246, 260, 260, 270, 270, 282, 282, 287, 287, 288, 288, 299, 299, 301, 301, 301, 301, 307, 307, 309, 309, 310, 310, 313, 313, 314, 314, 317, 317, 317, 317, 333, 333, 334, 334, 336, 336, 346, 346, 364, 364, 365, 365, 369, 369, 371, 371], "R": [36, 36, 41, 41, 41, 41, 46, 46, 50, 50, 51, 51, 57, 57, 60, 60, 63, 63, 69, 69, 73, 73, 77, 77, 77, 77, 81, 81, 81, 81, 83, 83, 86, 86, 86, 86, 89, 89, 93, 93, 94, 94, 95, 95, 103, 103, 105, 105, 105, 105, 113, 113, 117, 117, 120, 120, 129, 129, 147, 147, 174, 174, 175, 175, 175, 175, 184, 184, 184, 184, 200, 200, 242, 242, 260, 260, 264, 264, 276, 276, 286, 286, 287, 287, 290, 290, 294, 294, 298, 298, 304, 304, 307, 307, 314, 314, 315, 315, 316, 316, 320, 320, 327, 327, 333, 333, 334, 334, 341, 341, 350, 350, 350, 350, 357, 357, 364, 364, 370, 370], "X": [37, 37, 41, 41, 47, 47, 48, 48, 55, 55, 58, 58, 62, 62, 63, 63, 66, 66, 72, 72, 73, 73, 74, 74, 76, 76, 77, 77, 82, 82, 85, 85, 88, 88, 88, 88, 92, 92, 93, 93, 97, 97, 97, 97, 99, 99, 103, 103, 104, 104, 110, 110, 114, 114, 118, 118, 120, 120, 153, 153, 166, 166, 170, 170, 178, 178, 181, 181, 191, 191, 199, 199, 241, 241, 267, 267, 267, 267, 280, 280, 284, 284, 289, 289, 291, 291, 295, 295, 297, 297, 304, 304, 310, 310, 312, 312, 316, 316, 316, 316, 320, 320, 329, 329, 332, 332, 333, 333, 342, 342, 349, 349, 350, 350, 357, 357, 364, 364, 370, 370], "A": [38, 38, 55, 55, 55, 55, 56, 56, 60, 60, 60, 60, 68, 68, 70, 70, 72, 72, 72, 72, 76, 76, 76, 76, 81, 81, 83, 83, 85, 85, 90, 90, 90, 90, 92, 92, 92, 92, 94, 94, 102, 102, 105, 105, 105, 105, 105, 105, 115, 115, 116, 116, 116, 116, 122, 122, 143, 143, 148, 148, 148, 148, 154, 154, 176, 176, 182, 182, 182, 182, 182, 182, 249, 249, 265, 265, 265, 265, 282, 282, 296, 296, 296, 296, 298, 298, 299, 299, 301, 301, 302, 302, 307, 307, 307, 307, 316, 316, 316, 316, 316, 316, 317, 317, 334, 334, 335, 335, 335, 335, 346, 346, 364, 364, 364, 364, 369, 369, 370, 370]}, "dispersion_cm-1": {"(ζ, 0, 0)": {"ζ = 0": [0, 0, 0, 26, 26, 35, 35, 36, 47, 47, 49, 51, 56, 56, 56, 57, 59, 62, 64, 65, "…", 350, 350, 353, 356, 357, 357, 364], "ζ = 1/4*": [25, 30, 33, 38, 38, 39, 44, 48, 48, 49, 54, 56, 61, 61, 63, "…", 357, 358, 359, 365, 367], "ζ = 1/2": [37, 37, 41, 41, 47, 47, 48, 48, 55, 55, 58, 58, 62, 62, 63, 63, 66, 66, 72, 72, 73, 73, 74, 74, 76, 76, 77, 77, 82, 82, "…", 349, 349, 350, 350, 357, 357, 364, 364, 370, 370]}, "(ζ, ζ, 0)": {"ζ = 0": [0, 0, 0, 26, 26, 35, 35, 36, 47, 47, 49, 51, 56, 56, 56, 57, 59, 62, 64, 65, "…", 350, 350, 353, 356, 357, 357, 364], "ζ = 1/4*": [32, 35, 42, 43, 44, 47, 50, 54, 55, 57, 57, 59, 61, 65, 65, "…", 360, 364, 364, 366, 367], "ζ = 1/2": [34, 34, 54, 54, 55, 55, 56, 56, 59, 59, 61, 61, 67, 67, 71, 71, 72, 72, 72, 72, 73, 73, 73, 73, 78, 78, 80, 80, 80, 80, "…", 346, 346, 364, 364, 365, 365, 369, 369, 371, 371]}, "(0, 0, ζ)": {"ζ = 0": [0, 0, 0, 26, 26, 35, 35, 36, 36, 47, 47, 49, 51, 56, 56, 57, 57, 62, 64, 67, 68, 72, 72, "…", 349, 349, 350, 350, 353, 356, 356, 357, 357], "ζ = 1/4*": [20, 20, 29, 29, 34, 34, 36, 43, 43, 50, 50, 51, 51, 51, 57, 62, 62, 65, 65, 65, 66, 68, 68, "…", 349, 350, 350, 352, 356, 356, 357, 357], "ζ = 1/2": [26, 26, 33, 33, 36, 36, 47, 47, 52, 52, 55, 55, 56, 56, 57, 57, 58, 58, 67, 67, 69, 69, 73, 73, 74, 74, 77, 77, 77, 77, 77, 77, "…", 349, 349, 349, 349, 350, 350, 351, 351, 356, 356, 357, 357]}}, "density_of_states": {"bin_width_cm-1": 20, "percent_of_modes": [0, 3, 8, 12, 15, 9, 2, 2, 5, 4, 1, 0, 2, 4, 8, 9, 7, 5, 4]}, "mean_frequency_cm-1": 185, "mean_frequency_by_element_cm-1": {"Zn": 125, "P": 275}, "debye_temperature_of_the_mean_frequency_K": 354, "widest_gap_cm-1": 18, "branch_groups": [{"branches": 72, "range_cm-1": [0, 221], "kinetic_energy_percent": {"Zn": 88, "P": 12}}, {"branches": 48, "range_cm-1": [239, 371], "kinetic_energy_percent": {"P": 82, "Zn": 18}}], "zero_point_energy_meV_per_atom": 34.3, "vibrational_free_energy_meV_per_atom": {"50 K": 33, "100 K": 29, "200 K": 8, "298 K": -23, "600 K": -159, "1000 K": -399}, "vibrational_entropy_J_per_K_mol_atoms": {"50 K": 5.1, "100 K": 13.1, "200 K": 25.7, "298 K": 34.4, "600 K": 51.1, "1000 K": 63.6}, "isochoric_heat_capacity_J_per_K_mol_atoms": {"50 K": 8.4, "100 K": 14.8, "200 K": 20.9, "298 K": 22.9, "600 K": 24.4, "1000 K": 24.7}, "isochoric_specific_heat_at_298_K_J_per_g_K": 0.444, "mean_on_site_force_constant_N_per_m": {"Zn": 85, "P": 152}, "rms_displacement_along_one_axis_at_298_K_Å": {"Zn": 0.135, "P": 0.099}, "rms_displacement_along_one_axis_at_0_K_Å": {"Zn": 0.054, "P": 0.051}, "rms_displacement_by_axis_at_298_K_Å": {"Zn": {"c": 0.133, "perpendicular to c": 0.135}, "P": {"c": 0.098, "perpendicular to c": 0.099}}}, "measured": ["The measured highest Raman-active phonon that isn't an LO mode is 362 cm⁻¹, at 12 K, by Raman scattering, on a single-crystal nanowire (Stutz et al., 2021).", "A measured frequency includes anharmonicity, which a harmonic one leaves out, and a mode that the measurement doesn't see can lie higher.", "Measured: Debye temperature 369 K (tetragonal, 160 K).", "Measured: Debye temperature 320 K (tetragonal).", "Measured: heat capacity 120.2 J/(mol K) (300 K).", "Measured: heat capacity 116.9 J/(mol K) (298 K).", "Measured: heat capacity 24.04 J/(K·mol of atoms) (300 K).", "Measured: highest zone-centre phonon 363 cm⁻¹ (single crystal, 295 K, polarised Raman scattering).", "Measured: standard entropy 150.6 J/(mol K), or 30.12 J/(K·mol of atoms) (tetragonal, 298 K).", "Measured: standard entropy 150.7 J/(mol K) (298 K)."], "ground_state": {"method": "r²SCAN", "program": "our DFT code", "energy_above_hull_meV_per_atom": 0, "magnetic_order": "none"}, "notes_on_the_results": {"notes": ["The zone's boundary is listed only where a wave doubles the cell. The softest mode there has 96% of its kinetic energy on Zn, and moves the atoms mostly perpendicular to c. Zn moves furthest.", "The remaining notes are on the crystal's structure and ground state.", "Only estimates put some other structures of this formula higher, so one may still be lower. They rest partly on a stored DFT result in ABINIT's r²SCAN, shifted by a fit to the scale of our DFT code's r²SCAN, and partly on a structure that a learned potential relaxed, and DFT didn't.", "At its size, the gap in r²SCAN is typically 20 to 40% too narrow, by our tests, and can be under half the real one."]}, "run_times": {"this_property": ["Our DFT code, r²SCAN single point, 85 runs: from 26 s (40 atoms, 128 k-points) to 5.8 min (80 atoms, 64 k-points) on 16 vCPUs (AMD EPYC), summing to 3.9 h.", "Our DFT code, r²SCAN DFPT permittivity and Born charges with their ground state (40 atoms, 64 k-points, further k-points of its own for the field's response): 6.2 min on 16 vCPUs (Intel Xeon).", "phonopy, phonon spectrum and thermal properties from given force constants (40 atoms): 5 s on 4 vCPUs (AMD EPYC).", "phonopy, phonon density of states from given force constants (40 atoms): 2 s on 4 vCPUs (AMD EPYC).", "phonopy, phonon dispersion from given force constants (40 atoms): 2 s on 4 vCPUs (AMD EPYC).", "Together these used 63 vCPU-hours."]}}